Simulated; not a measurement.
{"film": "amorphous Ga–Zn oxide (Ga:Zn = 2:1)", "defect": "an oxygen vacancy", "method": "Plane-wave PAW DFT in VASP 6.6.1, with the potentials In_d, Ga_d_GW, Zn, O and H, at 450 eV, in a periodic amorphous cell of about 72 metal atoms, made self-consistent at the one k-point (¼, ¼, ¼). Each run begins with a rough one in PBEsol, which in a charged cell gives a BRMIX warning, as it starts from neutral atoms. Every run is a single point at a structure that r²SCAN relaxed in our DFT code, in a cell that a learned potential had quenched. A defect's structure is a minimum from a search about one site. It needn't be the lowest there, nor its charge the stable one. The cell has one defect for about 100 O, and a uniform background cancels any charge. Its O are matched to the perfect film's by the least movement, which also names any vacant site, and a distance from the defect is from the nearest of that site and its H. r²SCAN and LAK are meta-GGAs, and HSE06 is a screened hybrid. A shift is a core electron's binding energy, as XPS sees it, less its element's mean in the perfect cell. An initial-state shift has no hole, and is that of the depth of r²SCAN's 1s level, for the metals too. A shift with the hole comes from the cost in total energy of taking an electron from one atom's O 1s, In 3d, Ga 2p or Zn 2p shell and out of the cell, while the valence electrons relax, without spin, and the atoms and the other core electrons are held. That cost less the 1s level's depth is set against its mean over eight O, or two atoms of that metal, drawn at random from the perfect cell, and the difference is added to the initial-state shift. A defect's cell is aligned with the perfect one on the levels of the half of the atoms that lie furthest from the defect. The atoms described are any hydroxyl's O, the nearest metal to any H on metal and, where electrons are trapped, the nearby metal or pair of metals whose spheres gain most s electrons in r²SCAN. Beside an H, those must also match the metals that hold the electrons in our DFT code. If that leaves no O or no metal, the most changed one is added, which is that within 4 Å whose 1s level the defect moves most, up or down. In, Ga and Zn count as bonded to O within 2.65, 2.35 and 2.5 Å, and to H within 2.45, 2.2 and 2.25, and H to O within 1.3.", "film's_making": "The film is modelled by 8 cubic, periodic and stoichiometric cells of 168 atoms, with no surface and no hydrogen of their own. A learned potential cooled each from a melt, at 10 K/ps from 1,900 to 700 K, at no pressure. r²SCAN relaxed the cells to zero pressure, though a cube keeps a shear stress of about 1 GPa, and aged them: it put a vacancy (neutral, and +2) or a proton at each O, or a hydride beside each metal atom, relaxed, undid that and relaxed again, and kept any form that was over 0.04 eV lower with no O–O or metal–metal bond. A wider search can still find lower ones. A sputtered or ALD film isn't made so, and its structure may differ.", "known_errors": "An initial-state shift can have the wrong sign beside a defect: in our first 450 or so defects, r²SCAN's hole added 0.4 to 1.0 eV at a hydroxyl, and took 0.3 to 1.0 eV from a metal with trapped electrons, 0.2 ± 0.1 from a hydride's metal and 0.1 ± 0.2 from an O beside a vacancy. Beside a charged defect that was alone, with no free carriers, the shifts would be roughly 0.2 eV higher for each positive charge and lower for each negative one, which can be 100% of them, and that isn't added. The few drawn atoms leave the zero of the shifts with a hole unsure by about 0.04 eV, or 8% of a shift of 0.5 eV. In five defects' cells, a cutoff of 600 eV or four k-points moved r²SCAN's shifts by at most 0.01 eV, or 2% of their mean size. Between gases, such shifts were within about 5% of those of PySCF with all electrons, though each metal had only two or three gases. No larger cell was tried, and no second code has repeated a film.", "lab_check": "Against hydroxyls' measured O 1s shifts in eight crystalline hydroxides and oxyhydroxides, r²SCAN's were 14% (0.16 eV) off on average, mostly too small, which passes our bar of 25%. LAK's and HSE06's were 12% off. In amorphous InGaZnO₄, ZnGa₂O₄ and ZnAl₂O₄, seven separations of O 1s from a metal's line, less the same in that metal's own oxide, were 92% (0.23 eV) off in r²SCAN, which misses that bar, though the sources themselves scatter by 0.1 to 0.3 eV. The shifts of metal–metal bonds in GaSe and InSe had the right sign and were 33% too small, but are too few for a test. No shift at a vacancy or a hydride was checked.", "series": "XPS shifts: oxygen vacancies in amorphous Ga–Zn oxide (Ga:Zn = 2:1)", "cell": {"name": "cell 7, site 140", "atoms_with_no_defect": "Ga48 Zn24 O96", "side_Å": 12.9, "film's_density_g/cm³": 5.08}, "charge": "+2", "metals_about_the_vacant_site_in_the_perfect_film": "Ga3", "atoms_within_4_Å_of_the_defect_or_described_below,_by_their_numbers_in_this_cell,_xyz_in_Å": "the vacant site: 0.00 0.00 0.00; O 147: -0.55 -0.36 1.61; Ga 14: -1.84 -0.81 0.22; Ga 18: 1.18 -0.44 2.16; O 76: -2.44 -0.51 -1.63; O 137: 2.29 -1.52 1.22; O 101: 2.91 0.69 -0.53; O 78: 1.18 0.02 -2.85; O 99: 0.86 2.71 -1.20; O 141: -1.69 -2.60 0.02; Ga 45: 1.98 1.44 -1.93; O 94: 1.58 1.36 2.39; O 105: -2.95 0.03 1.45; Ga 40: -1.79 0.27 3.01; Ga 17: 3.36 -1.13 -0.15; Ga 25: 1.52 -1.79 -2.87; Ga 32: -2.29 0.97 -2.84; Zn 62: 0.12 2.68 2.77; O 72: -2.54 2.43 -1.70; O 144: 0.14 -2.95 -2.61", "atoms": [{"line": "O 1s of atom 137", "is": "the most changed O within 4 Å", "neighbours_(and_how_many_O_each_metal_has)": "Ga at 1.79 Å (4 O), Ga at 1.82 Å (4 O), Zn at 2.10 Å (5 O)", "from_the_defect_Å": 3.01, "in_the_perfect_film": "Ga at 1.81 Å (4 O), Ga at 1.83 Å (4 O), Zn at 2.04 Å (5 O)", "moved_from_there_Å": 0.27, "initial-state_shift_in_r²SCAN_eV": -0.2, "of_which_the_change_from_the_perfect_film_eV": -0.31, "shift_with_the_hole_eV": {"r²SCAN": -0.14, "LAK": -0.13, "HSE06": -0.16}}, {"line": "Ga 2p of atom 17", "is": "the most changed metal within 4 Å", "neighbours": "O at 1.79, 1.84, 1.86 and 1.92 Å; nearest metal Ga at 2.86 Å", "from_the_defect_Å": 3.55, "in_the_perfect_film": "O at 1.81, 1.84, 1.88 and 1.91 Å; nearest metal Ga at 2.90 Å", "moved_from_there_Å": 0.21, "initial-state_shift_in_r²SCAN_eV": 0.06, "of_which_the_change_from_the_perfect_film_eV": -0.31, "shift_with_the_hole_eV": {"r²SCAN": 0.1, "LAK": 0.1, "HSE06": 0.09}}], "other_atoms_within_4_Å": {"columns": "the atom (and its neighbours), its distance from the defect in Å, its initial-state shift in r²SCAN, and the change in that from the perfect film, in eV", "rows": ["O 147 (Ga3, was Ga2Zn2) 1.74 0.10 0.15", "Ga 14 (4 O) 2.02 0.36 0.24", "Ga 18 (4 O) 2.50 -0.05 -0.12", "O 76 (Ga3) 2.98 0.58 -0.11", "O 101 (Ga3) 3.04 0.77 0.13", "O 78 (Ga3) 3.08 0.44 -0.10", "O 99 (Ga2Zn) 3.08 0.16 -0.05", "O 141 (GaZn2) 3.10 -0.59 -0.06", "Ga 45 (4 O) 3.12 0.60 0.16", "O 94 (Ga2Zn) 3.17 0.20 -0.07", "O 105 (Ga3) 3.28 -0.15 -0.14", "Ga 40 (5 O) 3.51 -0.17 0.21", "Ga 25 (4 O) 3.71 -0.23 -0.17", "Ga 32 (4 O) 3.78 -0.09 0.03", "Zn 62 (4 O) 3.86 0.23 -0.04", "O 72 (Ga2Zn) 3.90 -0.29 -0.08", "O 144 (Ga2Zn) 3.94 -0.24 -0.02"]}, "initial-state_shifts_in_r²SCAN_of_the_cell's_95_O": {"mean_change_from_the_perfect_film_of_the_11_within_4_Å_eV": -0.06, "greatest_eV": {"here": 1.18, "at_the_same_sites_in_the_perfect_film": 1.2}, "number_over_+0.8_eV": {"here": 3, "at_the_same_sites_in_the_perfect_film": 4}}, "rough_addition_to_the_shifts_beside_the_defect_if_it_were_alone,_with_no_background_or_free_carriers,_as_a_point_charge_in_the_film's_calculated_static_permittivity_eV": 0.5, "mean_seconds_for_one_hole_on_16_vCPUs,_with_the_last_two_starting_from_r²SCAN's_orbitals": {"the start in PBEsol": 320, "r²SCAN": 299, "LAK": 338, "HSE06": 3940}, "run_times": ["r²SCAN ground state, with core levels and field gradients, in VASP, 2 runs (167 to 168 atoms): 568 to 605 s each on 16 vCPUs (AMD EPYC).", "single points with a core hole in r²SCAN, then LAK, then HSE06, in VASP, 2 runs (167 atoms): 4,108 to 5,688 s each on 16 vCPUs (AMD EPYC).", "LAK ground state, with core levels and field gradients, in VASP (167 atoms): 849 s on 16 vCPUs (Intel Xeon).", "HSE06 ground state, with core levels and field gradients, in VASP (167 atoms): 2,893 s on 16 vCPUs (Intel Xeon)."]}